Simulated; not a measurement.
{"formula": "RbGdTeS", "space_group": "R3m", "property": "magnetic ground state among collinear orders", "method": {"name": "r²SCAN+rVV10", "program": "dft", "known_error": "On compounds whose moments are Gd's in our tests, it told rightly whether a magnet has a net moment or is an antiferromagnet in 74 of 88, and gave a net moment to 14 of the 68 antiferromagnets. Its competing phases and elements may have used any of our builds. Put on one zero, their energies agreed within 0.13 meV per atom in nine of ten, but about one magnetic run in fifty ended in another state."}, "notes": ["The moments are spins alone, and a site's is that within a sphere whose radius is about 0.4 of its atom's shortest bond.", "The values with spin–orbit coupling rest on a further run, with no atom moved and the spins started along c. All the others leave it out.", "The gap in r²SCAN+rVV10 is typically 20 to 30% too narrow, by our tests.", "With spin–orbit coupling a gap in r²SCAN+rVV10 is usually too narrow, so it needn't be nearer the real one than the gap without.", "The nearest spins form triangles, whose three spins can't all be opposed. So a non-collinear order, which this search leaves out, may be lower."], "caution": "Some of these results are doubtful; see the notes after them.", "values": {"magnetic_order": "antiferromagnetic", "kind_of_order_is_decided_in_this_method": true, "net_moment_μB_per_formula_unit": 0.0, "site_moments_μB": {"Gd": [6.99, -6.99]}, "with_spin_orbit": {"sizes_of_spin_moments_μB": {"Gd": 6.96}}, "without_it_on_the_same_k_points": {"sizes_of_spin_moments_μB": {"Gd": 6.98}}, "list_of_orders": [{"order": "the ground state's order (spins opposed in 2/3 of the Gd–Gd pairs at 4.29 Å, 1/3 at 7.43 Å and 1/3 at 8.44 Å)", "energy_meV_per_magnetic_atom": -1.3}, {"order": "spins opposed in 2/3 of the Gd–Gd pairs at 4.29 Å, 2/3 at 7.43 Å and 1/3 at 8.44 Å", "energy_meV_per_magnetic_atom": -1.3}, {"order": "spins opposed in 2/3 of the Gd–Gd pairs at 4.29 Å, 2/3 at 7.43 Å and 2/3 at 8.44 Å", "energy_meV_per_magnetic_atom": -1.3}, {"order": "spins opposed in none of the Gd–Gd pairs at 4.29 Å, none at 7.43 Å and all at 8.44 Å", "energy_meV_per_magnetic_atom": -0.1}, {"order": "parallel spins", "energy_meV_per_magnetic_atom": 0}]}, "structure": {"cell": {"a": 4.287, "c": 24.212}, "sites": [["Rb", "3a", 0, 0, 0], ["Gd", "3a", 0, 0, 0.4847], ["Te", "3a", 0, 0, 0.2278], ["S", "3a", 0, 0, 0.7616]], "relaxed_in": "r²SCAN+rVV10", "starting_structure": "a calculated one from the Open Quantum Materials Database"}, "ground_state": {"method": "r²SCAN+rVV10", "program": "dft", "energy_above_hull_meV_per_atom": 34}, "notes_on_the_results": {"notes": ["By their coarse meshes of k-points, the list's energies can be several meV off.", "Spins are opposed in 2/3 of the Gd–Gd pairs at 4.29 Å. The spins form (110) layers 2.1 Å apart, two up and two down.", "This is the lowest state found from five collinear starts. The list's distances and energies, per Gd, are from rougher runs with fewer k-points, on the structure relaxed from parallel spins. With the full k-points, and relaxed only where that promised a gain, this state lies 1.2 meV per Gd below parallel spins. Relaxing this order promised next to no gain, so its structure is the one to which the parallel start relaxed."]}}